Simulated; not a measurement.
{"material": "amorphous SiO₂/largely crystalline HfO₂ with an oxide layer of 50% La and 50% Th", "family": "dipole layers between amorphous silica and largely crystalline hafnia", "design": {"dopant": "Th", "codopant": "La", "share": 50}, "added_cations_1e14_per_cm2": {"La": 3.63, "Th": 3.63}, "method": "Learned potentials made this structure. NEP89 quenched the two films, and PET-MAD relaxed them, and then, with every mass set to 25 u, melted the middle of the stack at 5000 K, held it at 3200 K for 4.5 ps, cooled it to 1400 K in 9 ps and then to 100 K, and relaxed it. r²SCAN at 500 eV (PAW, Γ point, dipole correction) then relaxed it for up to 12 steps, towards 0.12 eV/Å. Atoms tagged 0 stayed where the potentials put them, and those tagged 2 moved as one body. The undoped stacks' and crystalline oxides' values were calculated beforehand in the DFT code, with the same PAW files. A threshold shift is the vacuum step of a blank, which is the same stack with a layer of HfO₂, less this stack's.", "check_against_measurements": "This method missed its check: for six elements, differences between mean shifts were 0.32 V off, where 0.25 was allowed and predicting no change gives 0.44. That supports a large change's direction, and not its size. The other quantities are unchecked. No measured shift was compared for Th.", "limits": "There is no silicon channel, gate metal or fixed charge, and the layer was put at the interface by hand. The potentials have no explicit long-range electrostatics. PET-MAD's energies favour large dipoles more than r²SCAN's do, so it probably exaggerates differences between layers. The slab's free faces can set its gap. The melt's height is fixed by an assumed volume for each oxide, which the added thickness mostly repeats.", "note": "This is one small glass. Its step scatters from glass to glass by 0.6 to 1.2 V, depending on the layer, so only the mean of many is a prediction. A state's shares are as the DFT code divides it among the atoms, and another division would give other shares.", "zero_of_the_shifts": "The blank only adds HfO₂ to HfO₂, which should shift nothing, yet its vacuum step lies 0.26 ± 0.05 V from that of the stack with no layer, for an unknown cause. So the zero of these shifts is unsure by about that much, and those from the blank were mostly more negative than the measured ones.", "threshold_shift_of_all_cells_V": {"mean": -0.472, "standard_error": 0.069, "cells": 128, "mean_from_the_stack_with_no_layer": -0.207}, "r2SCAN": {"vacuum_step_hafnia_less_silica_eV": -2.098, "slab_gap_eV": 4.054, "highest_filled_state_shares": {"O": 0.95, "Si": 0.01, "Hf": 0.01, "La": 0.01, "Th": 0.02}, "lowest_empty_state_shares": {"O": 0.49, "Si": 0.01, "Hf": 0.41, "La": 0.03, "Th": 0.06}, "threshold_shift_V": 0.417, "largest_force_left_eV_per_angstrom": 0.09, "dopants": {"La": {"effective_coordination_number": 5.52, "oxygen_bond_angstrom": 2.403, "share_of_its_oxygens_on_Si": 0.35, "share_of_its_oxygens_on_Hf": 0.6}, "Th": {"effective_coordination_number": 5.47, "oxygen_bond_angstrom": 2.31, "share_of_its_oxygens_on_Si": 0.41, "share_of_its_oxygens_on_Hf": 0.55}}, "Si_O_Si_bridges": 41, "oxygens_on_one_Si": 14, "O_O_bonds": 0}, "structure_from_the_learned_potentials": {"cell_angstrom": [10.5, 10.5, 30.0], "elements": "O O Si O O Si O Si Si O O O Si O O O O O O O O O O Si O O O O O Si Si O Si Si O O O O Si O O O O Si Si O Si Si Si O O Si Si O Si O O O Si O O O Si O Si O O Si O O O Si O O Hf O O O Hf O Hf O O O O O O Hf O O Hf O O O O O Hf O Hf O Hf O Hf O Hf Hf O Hf Hf Hf O Hf O O Hf O O Hf O Hf O Hf O O O O O O O O Hf Hf O Hf O O O O Hf O Hf O O O O O O O O La La O La Th O O Th O O O O O O Th Th La", "tags": "1011100100000111101111000110011001011110001000101000001011010010000110101212212112111221121111211222112222122221212121221122122111121112222112121111111111111111111111", "positions_angstrom": [[4.808, 6.938, 13.253], [4.267, 9.809, 9.073], [2.134, 2.604, 10.76], [0.234, 10.129, 12.104], [0.656, 2.483, 11.333], [1.011, 0.326, 7.026], [6.202, 9.382, 7.153], [9.234, 9.875, 12.67], [4.406, 6.244, 7.495], [1.91, 1.123, 5.925], [3.037, 5.492, 7.885], [6.726, 3.792, 5.465], [10.164, 8.204, 6.913], [1.094, 6.6, 10.378], [9.238, 8.638, 13.663], [3.121, 2.589, 12.126], [8.27, 3.318, 11.945], [7.624, 4.59, 7.883], [2.297, 9.281, 10.685], [5.116, 4.396, 12.905], [4.188, 1.522, 14.314], [2.792, 1.295, 10.087], [8.337, 10.475, 8.143], [10.288, 6.881, 9.455], [7.386, 8.302, 9.192], [2.138, 3.845, 9.691], [8.303, 9.56, 11.366], [5.408, 3.419, 7.747], [9.9, 5.67, 8.449], [1.684, 9.444, 12.162], [6.37, 7.326, 13.431], [10.489, 1.35, 7.731], [3.357, 1.663, 6.451], [1.431, 6.432, 11.962], [8.288, 2.269, 6.812], [2.854, 5.669, 12.061], [0.297, 5.665, 12.823], [1.628, 2.164, 14.251], [7.887, 8.104, 10.753], [9.252, 4.658, 5.961], [2.946, 2.609, 7.732], [0.332, 9.541, 6.3], [2.639, 10.455, 13.014], [2.288, 4.052, 8.061], [7.985, 3.82, 6.493], [8.599, 2.178, 9.447], [7.602, 2.626, 10.641], [4.647, 9.438, 7.532], [2.813, 10.304, 9.556], [0.233, 6.815, 6.278], [1.908, 10.267, 8.25], [6.268, 4.406, 8.736], [8.918, 1.454, 8.05], [4.84, 5.424, 6.129], [2.839, 1.558, 13.373], [10.433, 8.205, 8.527], [3.332, 5.281, 14.634], [6.548, 3.798, 10.159], [7.622, 9.087, 7.807], [9.146, 7.105, 10.576], [4.16, 0.255, 6.679], [5.475, 5.844, 8.703], [8.3, 1.3, 14.965], [4.175, 7.852, 7.285], [10.364, 5.351, 6.917], [8.543, 8.26, 6.754], [1.026, 4.237, 7.06], [4.009, 5.529, 13.197], [6.312, 8.801, 14.09], [4.233, 2.712, 5.535], [6.596, 1.57, 11.362], [5.255, 3.833, 6.15], [6.689, 0.999, 14.987], [6.823, 0.838, 24.474], [7.12, 2.6, 20.378], [6.826, 4.337, 24.484], [1.572, 0.836, 24.475], [8.372, 7.667, 16.497], [2.868, 9.578, 24.106], [9.022, 0.766, 16.247], [7.075, 6.048, 20.42], [9.594, 2.586, 22.715], [8.15, 7.732, 20.392], [3.238, 8.708, 15.808], [0.855, 8.032, 16.605], [9.265, 7.838, 24.527], [6.872, 6.084, 22.523], [4.401, 4.298, 19.138], [0.574, 5.819, 18.777], [6.868, 9.587, 22.517], [1.724, 5.965, 20.399], [0.504, 0.874, 20.805], [1.2, 0.844, 16.85], [5.573, 7.739, 20.785], [6.872, 2.594, 22.521], [5.706, 4.376, 20.853], [9.632, 4.335, 19.135], [1.62, 6.082, 22.523], [2.87, 2.581, 24.108], [6.824, 7.839, 24.476], [7.221, 9.675, 20.327], [2.965, 4.312, 20.578], [8.12, 9.584, 24.101], [4.34, 9.58, 22.715], [0.206, 0.835, 23.001], [8.121, 2.584, 24.105], [5.479, 7.77, 16.972], [8.12, 6.084, 24.108], [2.869, 6.079, 24.11], [0.205, 7.834, 23.002], [4.013, 7.832, 24.533], [4.479, 0.903, 19.177], [4.018, 4.33, 24.535], [7.06, 6.301, 14.584], [5.454, 7.832, 23.005], [0.872, 7.828, 20.806], [4.343, 6.082, 22.722], [6.958, 6.452, 16.696], [1.572, 7.831, 24.478], [0.209, 4.335, 23.005], [0.431, 4.318, 20.874], [1.701, 9.729, 20.458], [9.265, 0.832, 24.526], [9.592, 9.586, 22.709], [3.119, 9.168, 18.974], [4.013, 0.826, 24.528], [1.623, 2.591, 22.522], [3.167, 2.558, 18.809], [8.241, 0.918, 20.482], [8.339, 9.65, 18.65], [2.043, 9.631, 17.168], [5.459, 4.334, 23.009], [0.54, 2.866, 18.751], [1.789, 2.582, 20.366], [0.636, 9.647, 18.765], [4.345, 2.584, 22.721], [1.618, 9.582, 22.519], [9.268, 4.333, 24.529], [5.454, 0.832, 23.003], [8.325, 5.651, 18.176], [4.769, 7.854, 18.939], [1.576, 4.334, 24.483], [3.014, 0.812, 20.569], [9.593, 6.084, 22.719], [1.573, 7.914, 12.74], [0.843, 5.2, 15.845], [5.744, 0.872, 20.87], [5.706, 9.713, 18.925], [8.357, 2.82, 18.676], [2.564, 2.61, 16.411], [9.923, 6.935, 14.765], [6.991, 7.366, 11.908], [9.675, 7.779, 18.451], [5.111, 9.898, 15.499], [8.295, 2.907, 14.65], [8.279, 4.424, 20.646], [6.263, 2.646, 13.248], [5.654, 2.598, 18.935], [8.843, 0.741, 13.49], [5.851, 5.976, 18.734], [3.906, 0.523, 17.164], [3.829, 4.551, 17.225], [3.261, 6.457, 19.119], [9.642, 0.952, 18.373], [2.542, 6.279, 16.433], [10.267, 3.338, 13.162]]}, "structure_after_r2SCAN": {"cell_angstrom": [10.5, 10.5, 30.0], "elements": "O O Si O O Si O Si Si O O O Si O O O O O O O O O O Si O O O O O Si Si O Si Si O O O O Si O O O O Si Si O Si Si Si O O Si Si O Si O O O Si O O O Si O Si O O Si O O O Si O O Hf O O O Hf O Hf O O O O O O Hf O O Hf O O O O O Hf O Hf O Hf O Hf O Hf Hf O Hf Hf Hf O Hf O O Hf O O Hf O Hf O Hf O O O O O O O O Hf Hf O Hf O O O O Hf O Hf O O O O O O O O La La O La Th O O Th O O O O O O Th Th La", "tags": "1011100100000111101111000110011001011110001000101000001011010010000110101212212112111221121111211222112222122221212121221122122111121112222112121111111111111111111111", "positions_angstrom": [[4.818, 7.115, 13.283], [4.267, 9.809, 9.073], [2.17, 2.626, 10.739], [0.22, 10.201, 12.068], [0.716, 2.495, 11.36], [1.011, 0.326, 7.026], [6.202, 9.382, 7.153], [9.215, 9.958, 12.626], [4.406, 6.244, 7.495], [1.91, 1.123, 5.925], [3.037, 5.492, 7.885], [6.726, 3.792, 5.465], [10.164, 8.204, 6.913], [1.117, 6.636, 10.347], [9.213, 8.747, 13.646], [3.207, 2.632, 12.068], [8.254, 3.35, 11.894], [7.624, 4.59, 7.883], [2.308, 9.316, 10.695], [5.088, 4.545, 13.058], [4.184, 1.624, 14.276], [2.81, 1.313, 10.065], [8.337, 10.475, 8.143], [10.288, 6.881, 9.455], [7.386, 8.302, 9.192], [2.148, 3.868, 9.686], [8.302, 9.598, 11.326], [5.408, 3.419, 7.747], [9.9, 5.67, 8.449], [1.665, 9.516, 12.149], [6.399, 7.453, 13.404], [10.489, 1.35, 7.731], [3.357, 1.663, 6.451], [1.472, 6.507, 11.924], [8.288, 2.269, 6.812], [2.933, 5.817, 11.994], [0.36, 5.702, 12.777], [1.647, 2.302, 14.176], [7.9, 8.13, 10.739], [9.252, 4.658, 5.961], [2.946, 2.609, 7.732], [0.332, 9.541, 6.3], [2.616, 10.532, 13.018], [2.288, 4.052, 8.061], [7.985, 3.82, 6.493], [8.599, 2.178, 9.447], [7.587, 2.621, 10.62], [4.647, 9.438, 7.532], [2.82, 10.318, 9.549], [0.233, 6.815, 6.278], [1.908, 10.267, 8.25], [6.268, 4.406, 8.736], [8.918, 1.454, 8.05], [4.84, 5.424, 6.129], [2.844, 1.644, 13.326], [10.433, 8.205, 8.527], [3.18, 5.55, 14.591], [6.526, 3.802, 10.162], [7.622, 9.087, 7.807], [9.158, 7.121, 10.585], [4.16, 0.255, 6.679], [5.475, 5.844, 8.703], [8.268, 1.414, 14.88], [4.175, 7.852, 7.285], [10.364, 5.351, 6.917], [8.543, 8.26, 6.754], [1.026, 4.237, 7.06], [3.997, 5.717, 13.221], [6.398, 8.958, 13.98], [4.233, 2.712, 5.535], [6.574, 1.574, 11.328], [5.255, 3.833, 6.15], [6.667, 1.097, 14.944], [6.977, 1.031, 24.356], [7.249, 2.802, 20.26], [6.98, 4.531, 24.366], [1.726, 1.029, 24.356], [8.534, 7.692, 16.459], [3.022, 9.772, 23.987], [9.046, 0.913, 16.141], [7.232, 6.212, 20.262], [9.747, 2.779, 22.596], [8.235, 7.956, 20.338], [3.314, 8.722, 15.868], [0.89, 8.19, 16.551], [9.419, 8.031, 24.408], [7.025, 6.278, 22.404], [4.515, 4.474, 19.015], [0.731, 5.994, 18.666], [7.022, 9.781, 22.398], [1.869, 6.151, 20.295], [0.635, 1.073, 20.713], [1.222, 0.978, 16.714], [5.678, 7.92, 20.658], [7.026, 2.788, 22.402], [5.846, 4.574, 20.718], [9.77, 4.521, 19.081], [1.774, 6.275, 22.404], [3.024, 2.775, 23.99], [6.978, 8.032, 24.357], [7.329, 9.877, 20.203], [3.09, 4.488, 20.465], [8.273, 9.778, 23.982], [4.494, 9.774, 22.596], [0.36, 1.029, 22.882], [8.274, 2.777, 23.986], [5.688, 8.011, 16.878], [8.274, 6.278, 23.989], [3.023, 6.273, 23.991], [0.359, 8.028, 22.883], [4.167, 8.025, 24.414], [4.602, 1.104, 19.047], [4.172, 4.523, 24.416], [7.082, 6.45, 14.571], [5.608, 8.025, 22.886], [0.985, 8.007, 20.694], [4.496, 6.276, 22.603], [7.035, 6.598, 16.656], [1.726, 8.025, 24.359], [0.363, 4.528, 22.886], [0.573, 4.506, 20.768], [1.816, 9.916, 20.349], [9.418, 1.026, 24.407], [9.745, 9.779, 22.591], [3.195, 9.282, 18.9], [4.166, 1.02, 24.409], [1.776, 2.785, 22.403], [3.29, 2.732, 18.707], [8.365, 1.126, 20.346], [8.44, 9.846, 18.54], [2.101, 9.794, 17.096], [5.613, 4.528, 22.89], [0.669, 3.036, 18.643], [1.919, 2.753, 20.253], [0.721, 9.874, 18.68], [4.499, 2.778, 22.603], [1.772, 9.776, 22.4], [9.422, 4.526, 24.41], [5.608, 1.026, 22.884], [8.384, 5.907, 18.363], [4.884, 8.048, 18.824], [1.729, 4.528, 24.364], [3.144, 0.979, 20.438], [9.746, 6.278, 22.6], [1.538, 7.985, 12.734], [0.765, 5.252, 15.9], [5.865, 1.078, 20.753], [5.796, 9.907, 18.815], [8.481, 3.056, 18.56], [2.57, 2.778, 16.323], [9.99, 7.029, 14.669], [6.991, 7.391, 11.88], [9.778, 7.966, 18.424], [5.111, 9.976, 15.381], [8.234, 3.019, 14.58], [8.43, 4.574, 20.622], [6.2, 2.725, 13.164], [5.782, 2.785, 18.795], [8.817, 0.847, 13.412], [5.924, 6.149, 18.588], [3.919, 0.654, 17.073], [3.9, 4.703, 17.121], [3.383, 6.627, 19.014], [9.729, 1.157, 18.23], [2.466, 6.401, 16.49], [10.238, 3.418, 13.114]]}, "run_times": ["melt and quench of 2 cells with the learned potential PET-MAD, 64 runs (166 atoms): 2,621 to 6,286 s each on 4 vCPUs (AMD EPYC, Intel Xeon).", "r²SCAN relaxation, 128 runs (166 atoms): 142 to 2,035 s each on 16 vCPUs (AMD EPYC, Intel Xeon).", "HSE06 single point, 4 runs (166 atoms): 445 to 639 s each on 16 vCPUs (AMD EPYC)."]}